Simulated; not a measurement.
{"formula": "Mg3CrN3", "space_group": "P6_3/mmc", "property": "effective masses", "method": {"name": "r²SCAN without spin–orbit coupling or phonons, as the bare bands' conductivity masses, averaged over each edge's carriers at 300 K", "program": "The DFT code and BoltzTraP2 26.3.1", "known_error": "We have no test on magnets or on bands as narrow as its holes', whose masses depend strongly on the functional, and whose real carriers often hop as small polarons."}, "notes": ["A carrier's mass is the harmonic mean over directions.", "The distance to the next band is the least at one k-point, among the states within 0.1 eV of the edge.", "The masses are averaged over magnetic domains.", "The moments are held in their order, which a real crystal may have lost at 300 K. Another order, even of nearly the same energy, can halve or double a heavy mass.", "The remaining notes are on the crystal's structure and ground state.", "r²SCAN can choose the wrong magnetic order, or give one to a crystal that really has none."], "caution": "Some of these results are doubtful; see the notes after them.", "values": {"electron_mass_mₑ": 1.8, "electron_masses_by_direction_mₑ": {"in the ab plane": 1.3, "along c": 6.2}, "electron_density_of_states_mass_mₑ": 3.3, "effective_density_of_conduction_states_at_300_K_per_cm3": 1.5e+20, "distance_to_the_next_conduction_band_of_its_spin_eV": 0.59, "hole_mass_mₑ": 7.9, "hole_masses_by_direction_mₑ": {"in the ab plane": 7.4, "along c": 9.2}, "hole_density_of_states_mass_mₑ": 13, "effective_density_of_valence_states_at_300_K_per_cm3": 1.2e+21, "distance_to_the_next_valence_band_of_its_spin_eV": 0.0}, "structure": {"cell": {"a": 6.851, "c": 4.348}, "sites": [["Mg", "6h", 0.8283, 0.6566, 0.25], ["Cr", "2c", "1/3", "2/3", 0.25], ["N", "6h", 0.184, 0.368, 0.25]], "relaxed_in": "r²SCAN", "starting_structure": "a calculated one from the Alexandria database"}, "ground_state": {"method": "r²SCAN", "program": "dft", "energy_above_hull_meV_per_atom": 129, "magnetic_order": "antiferromagnetic"}, "notes_on_the_results": {"notes": ["The gap of these bands, 0.34 eV, is well under HSE06's, 1.63, but HSE06 can overstate the gaps of such compounds, so either may be the nearer.", "The real crystal may be a metal, without these band edges.", "The magnetic cell is twice as large as the crystal's primitive cell. That folds the bands, so the next band can be the same one, brought from another wavevector.", "The remaining notes are on the crystal's structure and ground state.", "Another structure of this formula, one built by analogy with a form of Ca₃CrN₃, in space group Cmcm, lies 41 meV per atom below the crystal.", "In its magnetic order, a distortion strains the crystal by up to 1.1% and shifts atoms by up to 0.05 Å, which is averaged out in the structure that is given.", "Without a U, the gap in r²SCAN of a compound with moments on an open d shell can be several times too narrow."]}, "run_times": {"this_property": ["r²SCAN single point with band energies, 7 runs (28 atoms, 112 k-points, spin-polarised): from 14 s (bands at 36 k-points) to 2.8 min (bands at 320 k-points) on 16 vCPUs, summing to 7.0 min.", "BoltzTraP2, band interpolation and Boltzmann transport (28 atoms, 12 bands, 650 irreducible k-points): 23 s on 4 vCPUs (AMD EPYC).", "Together these used 1.9 vCPU-hours."]}}